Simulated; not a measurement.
{"series": "On β-ZrF₄(-111), a reagent hands one CH₃ to one Zr atom, and leaves with one of the surface's halogen atoms", "what_changes": "the reagent", "about": "These values are gathered from the members' own records, and the series may have further members that aren't given here. A pair of members is compared in the methods that have both. The methods disagree on it if two put it in opposite orders, each by more than any stated margin, and it's otherwise too close to tell if one is within that margin. Signs are counted likewise. A percentage is null where the mean size is within the margin. Agreement between methods doesn't show that they're right.", "quantities": [{"quantity": "the barrier from the lowest earlier minimum on the surface to the saddle, in eV", "methods_and_checks": ["A model of a step in thermal atomic layer etching. Materials and reagents are varied systematically, so this pair needn't be a known or workable etch. A star marks what is bound to the surface. Each gas is the one written molecule, though some would condense or form dimers, as those of Al and Ga do strongly. Plane-wave PAW DFT on slabs in the DFT code, with no zero-point terms. A learned potential proposed the structures, r²SCAN+rVV10 converged them, and any other method is a single point on those. This sort missed our check against the temperatures at which chlorosilanes begin to exchange Cl for F on fluoride powders, which tests only an order. Over 14 cases, the path's highest point over the free reagent in r²SCAN+rVV10 put 16 of 22 like pairs (73%) in the measured order, where the mark was 75% and chance gives 50%. No other reagent or sort of surface was tested. Si(CH₃)₄, which doesn't react, lay above SiCl₄ on 5 of the 5 fluorides that have both values, where the mark was 5 of 6. No single step's measured barrier was found. RPBE has no dispersion term, so can put a state that dispersion binds, as it does a large adsorbed molecule, far too high. The methods' agreement is therefore also counted without it. A search with twice the effort and another seed led DFT to a highest saddle or a product over 0.1 eV lower in 8 of 28 repeated cases (by up to 1.19 eV), and to another sort of outcome in 3. On bare oxides alone, it found a lower one in 4 of 7. "], "members": [{"member": "Al(CH₃)₃", "note": "F* + Al(CH₃)₃ → CH₃* + AlF(CH₃)₂. Al goes to a terminal F of the same Zr atom. The Al–F bond is already made at the path's start, and its forming may have a barrier. In r²SCAN+rVV10 this path's own products lie 0.9 eV above the saddle. Its own record lists a doubt.", "r²SCAN+rVV10": 0.3, "HSE06-D3(BJ)": 0.34, "rev-vdW-DF2": 0.32, "RPBE": 0.61, "ωB97M-V": 0.35}, {"member": "AlCl(CH₃)₂", "note": "F* + AlCl(CH₃)₂ → CH₃* + AlFCl(CH₃). Al goes to a terminal F of the same Zr atom. The Al–F bond is already made at the path's start, and its forming may have a barrier. In r²SCAN+rVV10 this path's own products lie 1.4 eV above the saddle. No path was converged up to one of its minima, so a higher saddle may lie there. Its own record lists a doubt. It counts from the gas bound at another site.", "r²SCAN+rVV10": 0.55, "HSE06-D3(BJ)": 0.67, "rev-vdW-DF2": 0.67, "RPBE": 0.7, "ωB97M-V": 0.59}, {"member": "B(CH₃)₃", "note": "F* + B(CH₃)₃ → CH₃* + BF(CH₃)₂. B goes to a terminal F of the same Zr atom. In r²SCAN+rVV10 this path's own products lie 0.3 eV above the saddle.", "r²SCAN+rVV10": 0.87, "HSE06-D3(BJ)": 0.98, "rev-vdW-DF2": 0.99, "RPBE": 1.3, "ωB97M-V": 0.91}, {"member": "Ga(CH₃)₃", "note": "F* + Ga(CH₃)₃ → CH₃* + GaF(CH₃)₂. Ga goes to a terminal F of the same Zr atom. The Ga–F bond is already made at the path's start, and its forming may have a barrier. In r²SCAN+rVV10 this path's own products lie 1.3 eV above the saddle.", "r²SCAN+rVV10": 0.4, "HSE06-D3(BJ)": 0.57, "rev-vdW-DF2": 0.53, "RPBE": 0.74, "ωB97M-V": 0.44}, {"member": "In(CH₃)₃", "note": "F* + In(CH₃)₃ → CH₃* + InF(CH₃)₂. In goes to a bridging F of the same Zr atom. In r²SCAN+rVV10 this path's own products lie 1.5 eV above the saddle. No path was converged up to one of its minima, so a higher saddle may lie there. Its path's highest saddle is another motion's."}, {"member": "Si(CH₃)₄", "note": "F* + Si(CH₃)₄ → CH₃* + SiF(CH₃)₃. Si goes to a terminal F of the same Zr atom.", "r²SCAN+rVV10": 1.86, "HSE06-D3(BJ)": 1.98, "rev-vdW-DF2": 1.89, "RPBE": 2.09, "ωB97M-V": 1.89}, {"member": "Zn(CH₃)₂", "note": "F* + Zn(CH₃)₂ → CH₃* + ZnF(CH₃). Zn goes to a terminal F of the same Zr atom. In r²SCAN+rVV10 this path's own products lie 1.2 eV above the saddle.", "r²SCAN+rVV10": 0.63, "HSE06-D3(BJ)": 0.75, "rev-vdW-DF2": 0.84, "RPBE": 0.88, "ωB97M-V": 0.71}], "agreement": {"margin": 0.03, "all methods but RPBE": {"on_each_member's_sign": {"agree": 6, "disagree": 0}, "on_each_pair's_order": {"agree": 15, "disagree": 0}}, "all methods": {"on_each_member's_sign": {"agree": 6, "disagree": 0}, "on_each_pair's_order": {"agree": 14, "disagree": 1}}, "HSE06-D3(BJ) against r²SCAN+rVV10": {"on_each_member's_sign": {"agree": 6, "disagree": 0}, "on_each_pair's_order": {"agree": 15, "disagree": 0}, "mean_difference": 0.113, "mean_absolute_difference_as_percent_of_the_mean_size": 14.8, "mean_absolute_difference_in_changes_between_members_as_percent_of_their_mean_size": 7.3}, "rev-vdW-DF2 against r²SCAN+rVV10": {"on_each_member's_sign": {"agree": 6, "disagree": 0}, "on_each_pair's_order": {"agree": 15, "disagree": 0}, "mean_difference": 0.105, "mean_absolute_difference_as_percent_of_the_mean_size": 13.7, "mean_absolute_difference_in_changes_between_members_as_percent_of_their_mean_size": 13.5}, "ωB97M-V against r²SCAN+rVV10": {"on_each_member's_sign": {"agree": 6, "disagree": 0}, "on_each_pair's_order": {"agree": 15, "disagree": 0}, "mean_difference": 0.0467, "mean_absolute_difference_as_percent_of_the_mean_size": 6.1, "mean_absolute_difference_in_changes_between_members_as_percent_of_their_mean_size": 3.0}, "RPBE against r²SCAN+rVV10": {"on_each_member's_sign": {"agree": 6, "disagree": 0}, "on_each_pair's_order": {"agree": 14, "disagree": 1}, "mean_difference": 0.285, "mean_absolute_difference_as_percent_of_the_mean_size": 37.1, "mean_absolute_difference_in_changes_between_members_as_percent_of_their_mean_size": 19.3}}}, {"quantity": "the largest rise on the whole way from the reactants to the products, any desorption included, in eV", "methods_and_checks": ["A model of a step in thermal atomic layer etching. Materials and reagents are varied systematically, so this pair needn't be a known or workable etch. A star marks what is bound to the surface. Each gas is the one written molecule, though some would condense or form dimers, as those of Al and Ga do strongly. Plane-wave PAW DFT on slabs in the DFT code, with no zero-point terms. A learned potential proposed the structures, r²SCAN+rVV10 converged them, and any other method is a single point on those. This sort missed our check against the temperatures at which chlorosilanes begin to exchange Cl for F on fluoride powders, which tests only an order. Over 14 cases, the path's highest point over the free reagent in r²SCAN+rVV10 put 16 of 22 like pairs (73%) in the measured order, where the mark was 75% and chance gives 50%. No other reagent or sort of surface was tested. Si(CH₃)₄, which doesn't react, lay above SiCl₄ on 5 of the 5 fluorides that have both values, where the mark was 5 of 6. No single step's measured barrier was found. RPBE has no dispersion term, so can put a state that dispersion binds, as it does a large adsorbed molecule, far too high. The methods' agreement is therefore also counted without it. A search with twice the effort and another seed led DFT to a highest saddle or a product over 0.1 eV lower in 8 of 28 repeated cases (by up to 1.19 eV), and to another sort of outcome in 3. On bare oxides alone, it found a lower one in 4 of 7. "], "members": [{"member": "Al(CH₃)₃", "note": "F* + Al(CH₃)₃ → CH₃* + AlF(CH₃)₂. Al goes to a terminal F of the same Zr atom. The Al–F bond is already made at the path's start, and its forming may have a barrier. In r²SCAN+rVV10 this path's own products lie 0.9 eV above the saddle. In r²SCAN+rVV10 it is the leaving molecule's desorption (with any later settling of the surface), after the exchange, from the most strongly bound state that a separate search found, into which no path was calculated. Along the path alone it's 1.57 eV. Its own record lists a doubt.", "r²SCAN+rVV10": 2.01, "HSE06-D3(BJ)": 1.88, "rev-vdW-DF2": 1.61, "RPBE": 0.75, "ωB97M-V": 1.97}, {"member": "AlCl(CH₃)₂", "note": "F* + AlCl(CH₃)₂ → CH₃* + AlFCl(CH₃). Al goes to a terminal F of the same Zr atom. The Al–F bond is already made at the path's start, and its forming may have a barrier. In r²SCAN+rVV10 this path's own products lie 1.4 eV above the saddle. No path was converged up to one of its minima, so a higher saddle may lie there. In r²SCAN+rVV10 it is the leaving molecule's desorption (with any later settling of the surface), after the exchange, from the most strongly bound state that a separate search found, into which no path was calculated. Along the path alone it's 1.93 eV. Its own record lists a doubt.", "r²SCAN+rVV10": 2.24, "HSE06-D3(BJ)": 2.09, "rev-vdW-DF2": 1.79, "RPBE": 0.8, "ωB97M-V": 2.18}, {"member": "B(CH₃)₃", "note": "F* + B(CH₃)₃ → CH₃* + BF(CH₃)₂. B goes to a terminal F of the same Zr atom. In r²SCAN+rVV10 this path's own products lie 0.3 eV above the saddle.", "r²SCAN+rVV10": 1.21, "HSE06-D3(BJ)": 1.19, "rev-vdW-DF2": 1.14, "RPBE": 1.57, "ωB97M-V": 1.2}, {"member": "Ga(CH₃)₃", "note": "F* + Ga(CH₃)₃ → CH₃* + GaF(CH₃)₂. Ga goes to a terminal F of the same Zr atom. The Ga–F bond is already made at the path's start, and its forming may have a barrier. In r²SCAN+rVV10 this path's own products lie 1.3 eV above the saddle. In r²SCAN+rVV10 it is the leaving molecule's desorption (with any later settling of the surface), after the exchange, from the most strongly bound state that a separate search found, into which no path was calculated. Along the path alone it's 1.74 eV.", "r²SCAN+rVV10": 1.99, "HSE06-D3(BJ)": 1.85, "rev-vdW-DF2": 1.62, "RPBE": 1.17, "ωB97M-V": 1.97}, {"member": "In(CH₃)₃", "note": "No reliable value was found."}, {"member": "Si(CH₃)₄", "note": "F* + Si(CH₃)₄ → CH₃* + SiF(CH₃)₃. Si goes to a terminal F of the same Zr atom.", "r²SCAN+rVV10": 1.86, "HSE06-D3(BJ)": 1.98, "rev-vdW-DF2": 1.89, "RPBE": 2.46, "ωB97M-V": 1.89}, {"member": "Zn(CH₃)₂", "note": "F* + Zn(CH₃)₂ → CH₃* + ZnF(CH₃). Zn goes to a terminal F of the same Zr atom. In r²SCAN+rVV10 this path's own products lie 1.2 eV above the saddle.", "r²SCAN+rVV10": 1.87, "HSE06-D3(BJ)": 1.88, "rev-vdW-DF2": 1.71, "RPBE": 1.4, "ωB97M-V": 1.87}], "agreement": {"margin": 0.03, "all methods but RPBE": {"on_each_member's_sign": {"agree": 6, "disagree": 0}, "on_each_pair's_order": {"agree": 8, "disagree": 5, "too_close_to_tell": 2}}, "all methods": {"on_each_member's_sign": {"agree": 6, "disagree": 0}, "on_each_pair's_order": {"agree": 2, "disagree": 11, "too_close_to_tell": 2}}, "HSE06-D3(BJ) against r²SCAN+rVV10": {"on_each_member's_sign": {"agree": 6, "disagree": 0}, "on_each_pair's_order": {"agree": 9, "disagree": 2, "too_close_to_tell": 4}, "mean_difference": -0.0517, "mean_absolute_difference_as_percent_of_the_mean_size": 5.1, "mean_absolute_difference_in_changes_between_members_as_percent_of_their_mean_size": 33.4}, "rev-vdW-DF2 against r²SCAN+rVV10": {"on_each_member's_sign": {"agree": 6, "disagree": 0}, "on_each_pair's_order": {"agree": 8, "disagree": 5, "too_close_to_tell": 2}, "mean_difference": -0.237, "mean_absolute_difference_as_percent_of_the_mean_size": 13.2, "mean_absolute_difference_in_changes_between_members_as_percent_of_their_mean_size": 62.9}, "ωB97M-V against r²SCAN+rVV10": {"on_each_member's_sign": {"agree": 6, "disagree": 0}, "on_each_pair's_order": {"agree": 13, "disagree": 0, "too_close_to_tell": 2}, "mean_difference": -0.0167, "mean_absolute_difference_as_percent_of_the_mean_size": 1.4, "mean_absolute_difference_in_changes_between_members_as_percent_of_their_mean_size": 10.1}, "RPBE against r²SCAN+rVV10": {"on_each_member's_sign": {"agree": 6, "disagree": 0}, "on_each_pair's_order": {"agree": 2, "disagree": 11, "too_close_to_tell": 2}, "mean_difference": -0.505, "mean_absolute_difference_as_percent_of_the_mean_size": 44.3, "mean_absolute_difference_in_changes_between_members_as_percent_of_their_mean_size": 269.4}}}, {"quantity": "the saddle's energy from the gas, in eV", "methods_and_checks": ["A model of a step in thermal atomic layer etching. Materials and reagents are varied systematically, so this pair needn't be a known or workable etch. A star marks what is bound to the surface. Each gas is the one written molecule, though some would condense or form dimers, as those of Al and Ga do strongly. Plane-wave PAW DFT on slabs in the DFT code, with no zero-point terms. A learned potential proposed the structures, r²SCAN+rVV10 converged them, and any other method is a single point on those. This sort missed our check against the temperatures at which chlorosilanes begin to exchange Cl for F on fluoride powders, which tests only an order. Over 14 cases, the path's highest point over the free reagent in r²SCAN+rVV10 put 16 of 22 like pairs (73%) in the measured order, where the mark was 75% and chance gives 50%. No other reagent or sort of surface was tested. Si(CH₃)₄, which doesn't react, lay above SiCl₄ on 5 of the 5 fluorides that have both values, where the mark was 5 of 6. No single step's measured barrier was found. RPBE has no dispersion term, so can put a state that dispersion binds, as it does a large adsorbed molecule, far too high. The methods' agreement is therefore also counted without it. A search with twice the effort and another seed led DFT to a highest saddle or a product over 0.1 eV lower in 8 of 28 repeated cases (by up to 1.19 eV), and to another sort of outcome in 3. On bare oxides alone, it found a lower one in 4 of 7. "], "members": [{"member": "Al(CH₃)₃", "note": "F* + Al(CH₃)₃ → CH₃* + AlF(CH₃)₂. Al goes to a terminal F of the same Zr atom. The Al–F bond is already made at the path's start, and its forming may have a barrier. In r²SCAN+rVV10 this path's own products lie 0.9 eV above the saddle. Its own record lists a doubt.", "r²SCAN+rVV10": -0.53, "HSE06-D3(BJ)": -0.5, "rev-vdW-DF2": -0.31, "RPBE": 0.75, "ωB97M-V": -0.48}, {"member": "AlCl(CH₃)₂", "note": "F* + AlCl(CH₃)₂ → CH₃* + AlFCl(CH₃). Al goes to a terminal F of the same Zr atom. The Al–F bond is already made at the path's start, and its forming may have a barrier. In r²SCAN+rVV10 this path's own products lie 1.4 eV above the saddle. No path was converged up to one of its minima, so a higher saddle may lie there. Its own record lists a doubt.", "r²SCAN+rVV10": -0.89, "HSE06-D3(BJ)": -0.73, "rev-vdW-DF2": -0.45, "RPBE": 0.8, "ωB97M-V": -0.81}, {"member": "B(CH₃)₃", "note": "F* + B(CH₃)₃ → CH₃* + BF(CH₃)₂. B goes to a terminal F of the same Zr atom. In r²SCAN+rVV10 this path's own products lie 0.3 eV above the saddle.", "r²SCAN+rVV10": 0.52, "HSE06-D3(BJ)": 0.63, "rev-vdW-DF2": 0.73, "RPBE": 1.57, "ωB97M-V": 0.55}, {"member": "Ga(CH₃)₃", "note": "F* + Ga(CH₃)₃ → CH₃* + GaF(CH₃)₂. Ga goes to a terminal F of the same Zr atom. The Ga–F bond is already made at the path's start, and its forming may have a barrier. In r²SCAN+rVV10 this path's own products lie 1.3 eV above the saddle.", "r²SCAN+rVV10": -0.22, "HSE06-D3(BJ)": -0.08, "rev-vdW-DF2": 0.06, "RPBE": 0.97, "ωB97M-V": -0.18}, {"member": "In(CH₃)₃", "note": "F* + In(CH₃)₃ → CH₃* + InF(CH₃)₂. In goes to a bridging F of the same Zr atom. In r²SCAN+rVV10 this path's own products lie 1.5 eV above the saddle. No path was converged up to one of its minima, so a higher saddle may lie there. Its path's highest saddle is another motion's."}, {"member": "Si(CH₃)₄", "note": "F* + Si(CH₃)₄ → CH₃* + SiF(CH₃)₃. Si goes to a terminal F of the same Zr atom.", "r²SCAN+rVV10": 1.36, "HSE06-D3(BJ)": 1.43, "rev-vdW-DF2": 1.5, "RPBE": 2.46, "ωB97M-V": 1.38}, {"member": "Zn(CH₃)₂", "note": "F* + Zn(CH₃)₂ → CH₃* + ZnF(CH₃). Zn goes to a terminal F of the same Zr atom. In r²SCAN+rVV10 this path's own products lie 1.2 eV above the saddle.", "r²SCAN+rVV10": 0.09, "HSE06-D3(BJ)": 0.18, "rev-vdW-DF2": 0.46, "RPBE": 1.2, "ωB97M-V": 0.18}], "agreement": {"margin": 0.03, "all methods but RPBE": {"on_each_member's_sign": {"agree": 5, "disagree": 1}, "on_each_pair's_order": {"agree": 15, "disagree": 0}}, "all methods": {"on_each_member's_sign": {"agree": 3, "disagree": 3}, "on_each_pair's_order": {"agree": 14, "disagree": 1}}, "HSE06-D3(BJ) against r²SCAN+rVV10": {"on_each_member's_sign": {"agree": 6, "disagree": 0}, "on_each_pair's_order": {"agree": 15, "disagree": 0}, "mean_difference": 0.1, "mean_absolute_difference_as_percent_of_the_mean_size": 16.6, "mean_absolute_difference_in_changes_between_members_as_percent_of_their_mean_size": 6.0}, "rev-vdW-DF2 against r²SCAN+rVV10": {"on_each_member's_sign": {"agree": 5, "disagree": 1}, "on_each_pair's_order": {"agree": 15, "disagree": 0}, "mean_difference": 0.277, "mean_absolute_difference_as_percent_of_the_mean_size": 46.0, "mean_absolute_difference_in_changes_between_members_as_percent_of_their_mean_size": 13.9}, "ωB97M-V against r²SCAN+rVV10": {"on_each_member's_sign": {"agree": 6, "disagree": 0}, "on_each_pair's_order": {"agree": 15, "disagree": 0}, "mean_difference": 0.0517, "mean_absolute_difference_as_percent_of_the_mean_size": 8.6, "mean_absolute_difference_in_changes_between_members_as_percent_of_their_mean_size": 3.5}, "RPBE against r²SCAN+rVV10": {"on_each_member's_sign": {"agree": 3, "disagree": 3}, "on_each_pair's_order": {"agree": 14, "disagree": 1}, "mean_difference": 1.24, "mean_absolute_difference_as_percent_of_the_mean_size": 205.5, "mean_absolute_difference_in_changes_between_members_as_percent_of_their_mean_size": 26.0}}}, {"quantity": "the adsorption energy, in eV", "methods_and_checks": ["A model of a step in thermal atomic layer etching. Materials and reagents are varied systematically, so this pair needn't be a known or workable etch. A star marks what is bound to the surface. Each gas is the one written molecule, though some would condense or form dimers, as those of Al and Ga do strongly. Plane-wave PAW DFT on slabs in the DFT code, with no zero-point terms. A learned potential proposed the structures, r²SCAN+rVV10 converged them, and any other method is a single point on those. This sort missed our check against the temperatures at which chlorosilanes begin to exchange Cl for F on fluoride powders, which tests only an order. Over 14 cases, the path's highest point over the free reagent in r²SCAN+rVV10 put 16 of 22 like pairs (73%) in the measured order, where the mark was 75% and chance gives 50%. No other reagent or sort of surface was tested. Si(CH₃)₄, which doesn't react, lay above SiCl₄ on 5 of the 5 fluorides that have both values, where the mark was 5 of 6. No single step's measured barrier was found. RPBE has no dispersion term, so can put a state that dispersion binds, as it does a large adsorbed molecule, far too high. The methods' agreement is therefore also counted without it. A search with twice the effort and another seed led DFT to a highest saddle or a product over 0.1 eV lower in 8 of 28 repeated cases (by up to 1.19 eV), and to another sort of outcome in 3. On bare oxides alone, it found a lower one in 4 of 7. "], "members": [{"member": "Al(CH₃)₃", "note": "F* + Al(CH₃)₃ → CH₃* + AlF(CH₃)₂. The gas is bound as an adduct, by its Al to the surface's F. Its own record lists a doubt.", "r²SCAN+rVV10": -0.87, "HSE06-D3(BJ)": -0.75, "rev-vdW-DF2": -0.55, "RPBE": 0.31, "ωB97M-V": -0.78}, {"member": "AlCl(CH₃)₂", "note": "F* + AlCl(CH₃)₂ → CH₃* + AlFCl(CH₃). The gas is bound as an adduct, by its Al to the surface's F. Its own record lists a doubt.", "r²SCAN+rVV10": -1.44, "HSE06-D3(BJ)": -1.4, "rev-vdW-DF2": -1.12, "RPBE": 0.1, "ωB97M-V": -1.41}, {"member": "B(CH₃)₃", "note": "F* + B(CH₃)₃ → CH₃* + BF(CH₃)₂.", "r²SCAN+rVV10": -0.35, "HSE06-D3(BJ)": -0.35, "rev-vdW-DF2": -0.26, "RPBE": 0.27, "ωB97M-V": -0.36}, {"member": "Ga(CH₃)₃", "note": "F* + Ga(CH₃)₃ → CH₃* + GaF(CH₃)₂.", "r²SCAN+rVV10": -0.62, "HSE06-D3(BJ)": -0.65, "rev-vdW-DF2": -0.47, "RPBE": 0.23, "ωB97M-V": -0.62}, {"member": "In(CH₃)₃", "note": "F* + In(CH₃)₃ → CH₃* + InF(CH₃)₂. The gas is bound as an adduct, by its In to the surface's F. A ligand has all but passed to the surface. Its own record lists a doubt.", "r²SCAN+rVV10": -0.92, "HSE06-D3(BJ)": -0.87, "rev-vdW-DF2": -0.65, "RPBE": 0.56, "ωB97M-V": -0.78}, {"member": "Si(CH₃)₄", "note": "F* + Si(CH₃)₄ → CH₃* + SiF(CH₃)₃.", "r²SCAN+rVV10": -0.5, "HSE06-D3(BJ)": -0.55, "rev-vdW-DF2": -0.39, "RPBE": 0.37, "ωB97M-V": -0.5}, {"member": "Zn(CH₃)₂", "note": "F* + Zn(CH₃)₂ → CH₃* + ZnF(CH₃).", "r²SCAN+rVV10": -0.54, "HSE06-D3(BJ)": -0.58, "rev-vdW-DF2": -0.39, "RPBE": 0.32, "ωB97M-V": -0.54}], "agreement": {"margin": 0.03, "all methods but RPBE": {"on_each_member's_sign": {"agree": 7, "disagree": 0}, "on_each_pair's_order": {"agree": 19, "disagree": 0, "too_close_to_tell": 2}}, "all methods": {"on_each_member's_sign": {"agree": 0, "disagree": 7}, "on_each_pair's_order": {"agree": 10, "disagree": 9, "too_close_to_tell": 2}}, "HSE06-D3(BJ) against r²SCAN+rVV10": {"on_each_member's_sign": {"agree": 7, "disagree": 0}, "on_each_pair's_order": {"agree": 20, "disagree": 0, "too_close_to_tell": 1}, "mean_difference": 0.0129, "mean_absolute_difference_as_percent_of_the_mean_size": 6.3, "mean_absolute_difference_in_changes_between_members_as_percent_of_their_mean_size": 17.1}, "rev-vdW-DF2 against r²SCAN+rVV10": {"on_each_member's_sign": {"agree": 7, "disagree": 0}, "on_each_pair's_order": {"agree": 20, "disagree": 0, "too_close_to_tell": 1}, "mean_difference": 0.201, "mean_absolute_difference_as_percent_of_the_mean_size": 26.9, "mean_absolute_difference_in_changes_between_members_as_percent_of_their_mean_size": 27.7}, "ωB97M-V against r²SCAN+rVV10": {"on_each_member's_sign": {"agree": 7, "disagree": 0}, "on_each_pair's_order": {"agree": 20, "disagree": 0, "too_close_to_tell": 1}, "mean_difference": 0.0357, "mean_absolute_difference_as_percent_of_the_mean_size": 5.2, "mean_absolute_difference_in_changes_between_members_as_percent_of_their_mean_size": 14.9}, "RPBE against r²SCAN+rVV10": {"on_each_member's_sign": {"agree": 0, "disagree": 7}, "on_each_pair's_order": {"agree": 11, "disagree": 9, "too_close_to_tell": 1}, "mean_difference": 1.06, "mean_absolute_difference_as_percent_of_the_mean_size": 141.2, "mean_absolute_difference_in_changes_between_members_as_percent_of_their_mean_size": 97.7}}}, {"quantity": "the reaction energy, in eV", "methods_and_checks": ["A model of a step in thermal atomic layer etching. Materials and reagents are varied systematically, so this pair needn't be a known or workable etch. A star marks what is bound to the surface. Each gas is the one written molecule, though some would condense or form dimers, as those of Al and Ga do strongly. Plane-wave PAW DFT on slabs in the DFT code, with no zero-point terms. A learned potential proposed the structures, r²SCAN+rVV10 converged them, and any other method is a single point on those. This sort missed our check against the temperatures at which chlorosilanes begin to exchange Cl for F on fluoride powders, which tests only an order. Over 14 cases, the path's highest point over the free reagent in r²SCAN+rVV10 put 16 of 22 like pairs (73%) in the measured order, where the mark was 75% and chance gives 50%. No other reagent or sort of surface was tested. Si(CH₃)₄, which doesn't react, lay above SiCl₄ on 5 of the 5 fluorides that have both values, where the mark was 5 of 6. No single step's measured barrier was found. RPBE has no dispersion term, so can put a state that dispersion binds, as it does a large adsorbed molecule, far too high. The methods' agreement is therefore also counted without it. A search with twice the effort and another seed led DFT to a highest saddle or a product over 0.1 eV lower in 8 of 28 repeated cases (by up to 1.19 eV), and to another sort of outcome in 3. On bare oxides alone, it found a lower one in 4 of 7. "], "members": [{"member": "Al(CH₃)₃", "note": "F* + Al(CH₃)₃ → CH₃* + AlF(CH₃)₂. Its own record lists a doubt.", "r²SCAN+rVV10": 0.33, "HSE06-D3(BJ)": 0.34, "rev-vdW-DF2": 0.36, "RPBE": 0.47, "ωB97M-V": 0.33}, {"member": "AlCl(CH₃)₂", "note": "F* + AlCl(CH₃)₂ → CH₃* + AlFCl(CH₃). Its own record lists a doubt.", "r²SCAN+rVV10": 0.49, "HSE06-D3(BJ)": 0.5, "rev-vdW-DF2": 0.53, "RPBE": 0.63, "ωB97M-V": 0.49}, {"member": "B(CH₃)₃", "note": "F* + B(CH₃)₃ → CH₃* + BF(CH₃)₂.", "r²SCAN+rVV10": 0.86, "HSE06-D3(BJ)": 0.83, "rev-vdW-DF2": 0.89, "RPBE": 0.96, "ωB97M-V": 0.84}, {"member": "Ga(CH₃)₃", "note": "F* + Ga(CH₃)₃ → CH₃* + GaF(CH₃)₂.", "r²SCAN+rVV10": 1.09, "HSE06-D3(BJ)": 1.1, "rev-vdW-DF2": 1.1, "RPBE": 1.17, "ωB97M-V": 1.12}, {"member": "In(CH₃)₃", "note": "F* + In(CH₃)₃ → CH₃* + InF(CH₃)₂. Its own record lists a doubt.", "r²SCAN+rVV10": 1.12, "HSE06-D3(BJ)": 1.16, "rev-vdW-DF2": 1.13, "RPBE": 1.19, "ωB97M-V": 1.19}, {"member": "Si(CH₃)₄", "note": "F* + Si(CH₃)₄ → CH₃* + SiF(CH₃)₃.", "r²SCAN+rVV10": 0.8, "HSE06-D3(BJ)": 0.82, "rev-vdW-DF2": 0.87, "RPBE": 0.95, "ωB97M-V": 0.8}, {"member": "Zn(CH₃)₂", "note": "F* + Zn(CH₃)₂ → CH₃* + ZnF(CH₃).", "r²SCAN+rVV10": 1.33, "HSE06-D3(BJ)": 1.31, "rev-vdW-DF2": 1.33, "RPBE": 1.4, "ωB97M-V": 1.33}], "agreement": {"margin": 0.03, "all methods but RPBE": {"on_each_member's_sign": {"agree": 7, "disagree": 0}, "on_each_pair's_order": {"agree": 19, "disagree": 0, "too_close_to_tell": 2}}, "all methods": {"on_each_member's_sign": {"agree": 7, "disagree": 0}, "on_each_pair's_order": {"agree": 19, "disagree": 0, "too_close_to_tell": 2}}, "HSE06-D3(BJ) against r²SCAN+rVV10": {"on_each_member's_sign": {"agree": 7, "disagree": 0}, "on_each_pair's_order": {"agree": 19, "disagree": 0, "too_close_to_tell": 2}, "mean_difference": 0.00571, "mean_absolute_difference_as_percent_of_the_mean_size": 2.3, "mean_absolute_difference_in_changes_between_members_as_percent_of_their_mean_size": 6.4}, "rev-vdW-DF2 against r²SCAN+rVV10": {"on_each_member's_sign": {"agree": 7, "disagree": 0}, "on_each_pair's_order": {"agree": 19, "disagree": 0, "too_close_to_tell": 2}, "mean_difference": 0.0271, "mean_absolute_difference_as_percent_of_the_mean_size": 3.2, "mean_absolute_difference_in_changes_between_members_as_percent_of_their_mean_size": 6.4}, "ωB97M-V against r²SCAN+rVV10": {"on_each_member's_sign": {"agree": 7, "disagree": 0}, "on_each_pair's_order": {"agree": 20, "disagree": 0, "too_close_to_tell": 1}, "mean_difference": 0.0114, "mean_absolute_difference_as_percent_of_the_mean_size": 2.0, "mean_absolute_difference_in_changes_between_members_as_percent_of_their_mean_size": 7.3}, "RPBE against r²SCAN+rVV10": {"on_each_member's_sign": {"agree": 7, "disagree": 0}, "on_each_pair's_order": {"agree": 19, "disagree": 0, "too_close_to_tell": 2}, "mean_difference": 0.107, "mean_absolute_difference_as_percent_of_the_mean_size": 12.5, "mean_absolute_difference_in_changes_between_members_as_percent_of_their_mean_size": 9.7}}}]}